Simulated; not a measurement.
{"formula": "FeAuSb4", "space_group": "P2_1/c", "property": "relaxed structure and formation energy", "method": {"name": "r²SCAN", "program": "dft", "known_error": "On magnetic metals in our tests, it missed measured formation enthalpies by 0.08 eV per atom and volumes by 2% on average. Its competing phases and elements may have used any of our builds. Put on one zero, their energies agreed within 0.13 meV per atom in nine of ten, but about one magnetic run in fifty ended in another state."}, "notes": ["A learned potential took the relaxation's first steps, and DFT finished it. No distortion of lower symmetry was looked for, except any that an order of spins or orbitals brings, so the crystal may be unstable against one.", "The values with spin–orbit coupling rest on a further run, with no atom moved and the spins started along c. All the others leave it out.", "The hull is built from a list of measured and predicted phases of these elements, in the same method. Most of those were relaxed by a learned potential and then loosely by DFT, which in a few left the potential's cell as it was.", "In our tests the cohesive energies of 22 transition metals missed by 0.4 eV per atom on average, and a compound carries its elements' errors in proportion.", "The states at the Fermi level are averaged over about 0.1 eV.", "A label such as Sb1 counts that element's sites, in the structure's order.", "The formation energy is relative to ferromagnetic bcc Fe, fcc Au and rhombohedral Sb.", "r²SCAN puts the magnetic metals Cr, Fe and Co too low in energy beside many of their compounds, so one that has been made can seem unstable, most of all where that element is among its competing phases. In our tests, the formation energies of CoSb, Co₂P, Zr₂Co, HfCo₂, FeGe, FeSi and Cr₃Si lay about 0.1 to 0.2 eV per atom above measured ones, but those of Pt's alloys with Cr or Fe (CrPt₃, FePt, FePt₃ and Fe₃Pt) lay about as far below.", "r²SCAN can give a metal moments that are too large, or that the real one lacks, and can choose the wrong order."], "values": {"formation_energy_eV_per_atom": 0.024, "energy_above_hull_meV_per_atom": 54, "cohesive_energy_eV_per_atom": 3.02, "band_gap_eV": 0.0, "states_at_fermi_level_per_eV_per_atom": 0.4, "unenhanced_sommerfeld_coefficient_mJ_per_K2_per_mol_of_atoms": 0.95, "density_g_per_cm3": 8.85, "volume_Å3_per_atom": 23.13, "magnetic_order": "antiferromagnetic", "kind_of_order_is_decided_in_this_method": true, "net_moment_μB_per_formula_unit": 0.0, "formation_energy_with_spin_orbit_eV_per_atom": 0.017, "band_gap_with_spin_orbit_eV": 0.0, "states_at_fermi_level_with_spin_orbit_per_eV_per_atom": 0.4, "dimensions_of_bonding": 3, "is_polar": false, "nearest_neighbours_Å": {"Fe–Sb": 2.58, "Au–Sb": 2.77}, "neighbours": {"Fe": "6 Sb (2 at 2.58 and 4 at 2.63 Å) [octahedron, angles 82 to 98°]", "Au": "6 Sb (4 at 2.77 and 2 at 2.84 Å) [octahedron, angles 84 to 96°]", "Sb1": "2 Fe at 2.63 Å, 1 Au at 2.84 Å and 1 Sb at 2.88 Å", "Sb2": "1 Fe at 2.58 Å, 2 Au at 2.77 Å and 1 Sb at 2.84 Å"}, "lowest_mixture_of_other_formulas": [{"formula": "AuSb2", "space_group": "Pa-3", "share_of_atoms": 0.5, "formation_energy_eV_per_atom": -0.059, "structure_is_from": "the Materials Project"}, {"formula": "Sb", "share_of_atoms": 0.333}, {"formula": "Fe", "share_of_atoms": 0.167}], "energy_above_that_mixture_meV_per_atom": 54}, "structure": {"cell": {"a": 6.525, "b": 6.528, "c": 6.516, "beta": 89.35}, "sites": [["Fe", "2a", 0, 0, 0], ["Au", "2d", 0.5, 0, 0.5], ["Sb", "4e", 0.1077, 0.1364, 0.6346], ["Sb", "4e", 0.3581, 0.6169, 0.6186]], "relaxed_in": "r²SCAN", "before_relaxation": {"source": "a calculated one from the Alexandria database", "space_group": "P2_1/c", "cell": {"a": 6.528, "b": 6.497, "c": 6.525, "beta": 91.71}, "sites": [["Fe", "2a", 0, 0, 0], ["Au", "2d", 0.5, 0, 0.5], ["Sb", "4e", 0.096, 0.1423, 0.6459], ["Sb", "4e", 0.3537, 0.618, 0.6106]]}}, "notes_on_the_results": {"notes": ["Another structure of this formula, one built by analogy with a form of FePdSb₄, in space group P2/m, lies 18 meV per atom below the crystal. That structure has a formation energy of 0.006 eV per atom and 23.8 Å³ per atom, and is listed with 6 atoms in its primitive cell. On its own mesh of k-points, that structure's gap is zero in r²SCAN (a full calculation may find another magnetic order, and a gap that differs by about 1 eV)."]}, "run_times": {"relaxation_and_ground_state": ["The learned potential PET-OMat, first guess at the structure, which DFT may not use (12 atoms): 8 s on 4 vCPUs (Intel Xeon).", "r²SCAN single point, 2 runs (12 atoms): 20 s (168 k-points, light settings) and 33 s (36 k-points, spin-polarised) on 4 vCPUs.", "r²SCAN single point, 22 runs (spin-polarised): from 12 s (12 atoms, 180 k-points, light settings) to 2.7 min (24 atoms, 64 k-points, light settings) on 16 vCPUs, summing to 16 min.", "r²SCAN relaxation, 2 runs (spin-polarised): 32 s (12 atoms, 128 k-points, 7 steps) and 54 s (24 atoms, 64 k-points, 5 steps) on 16 vCPUs (AMD EPYC).", "r²SCAN single point with band energies (24 atoms, 160 k-points, bands at 140 k-points, spin-polarised): 94 s on 16 vCPUs (AMD EPYC).", "r²SCAN single point with density of states (24 atoms, 50 k-points, 400-point k-mesh for the density of states, spin-polarised): 65 s on 16 vCPUs (AMD EPYC).", "r²SCAN+SOC single point with density of states (24 atoms, 50 k-points, 400-point k-mesh for the density of states): 2.9 min on 16 vCPUs (AMD EPYC).", "Together these used 6.3 vCPU-hours."]}}